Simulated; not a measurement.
{"formula": "Cu2In2SiS6", "space_group": "Cc", "property": "spin–orbit splittings at the band edges", "method": {"name": "r²SCAN with spin–orbit coupling", "program": "dft", "known_error": "In our tests on 11 semiconductors with no atom heavier than tellurium, r²SCAN's split-off energies were typically 5% under the measured ones (in Carrier and Wei, arXiv:cond-mat/0403409), while its gaps are usually too narrow, and its spin splittings have had only one test against measurement (Sakano et al., arXiv:1205.3005)."}, "notes": ["The bands, and so the gap, were made self-consistent with spin–orbit coupling, with no atom moved.", "The remaining notes are on the crystal's structure and ground state.", "r²SCAN puts Cu's and Ag's filled d levels too high, so such a compound's gap is typically 0.6 to 1.1 eV too narrow, and can close."], "caution": "Some of these results are doubtful; see the notes after them.", "values": {"r²SCAN_gap_without_the_coupling_eV": 0.78, "r²SCAN_gap_with_the_coupling_eV": 0.77, "valence_top_at": "Γ", "conduction_bottom_at": "Γ", "valence_spin_splitting_meV": 0, "valence_spin_splitting_coefficient_α_eV_Å": 0.06, "conduction_spin_splitting_meV": 0, "conduction_spin_splitting_coefficient_α_eV_Å": "under 0.05"}, "structure": {"cell": {"a": 11.919, "b": 6.812, "c": 12.011, "beta": 110.34}, "sites": [["Cu", "4a", 0, 0.1156, 0], ["Cu", "4a", 0.2008, 0.2714, 0.6548], ["In", "4a", 0.0167, 0.3814, 0.3053], ["In", "4a", 0.3416, 0.0711, 0.9984], ["Si", "4a", 0.267, 0.2407, 0.2401], ["S", "4a", 0.0196, 0.2276, 0.4967], ["S", "4a", 0.1906, 0.2607, 0.0536], ["S", "4a", 0.1947, 0.0119, 0.7912], ["S", "4a", 0.2143, 0.5, 0.3048], ["S", "4a", 0.3824, 0.2496, 0.6087], ["S", "4a", 0.4546, 0.242, 0.3069]], "relaxed_in": "r²SCAN", "starting_structure": "a calculated one from the Materials Project"}, "ground_state": {"method": "r²SCAN", "program": "dft", "energy_above_hull_meV_per_atom": 47, "magnetic_order": "none"}, "notes_on_the_results": {"notes": ["r²SCAN's gap with the coupling, 0.77 eV, is well under HSE06's with spin–orbit coupling, 1.68, which can make the spin splittings many times too large.", "Without the coupling, neither edge is a threefold level that lies clear of the other bands, so no split-off energy is given.", "Spins at the valence edge: the band's two branches lie within 1 meV of each other. Near Γ they part by 2αk, with a linear coefficient α of 0.06 eV Å along [0 1 0] and next to nothing across it. The spins keep mostly to one axis, roughly along [2 0 3]. Their component along it makes up 94% of their squared length, with each direction of k weighted by its splitting squared. Rashba's pattern makes up 42% of the spins' squared length, with the same weights.", "Spins at the conduction edge: the band's two branches lie within 1 meV of each other. Near Γ they have no splitting that is linear in k, or one with a coefficient under 0.05 eV Å. The fit gives about 0.024, which is too small to be resolved here."]}, "run_times": {"this_property": ["r²SCAN+SOC single point with band energies (22 atoms, 32 k-points, with a search for the band edges over many further k-points): 1.7 min on 16 vCPUs (AMD EPYC)."]}}